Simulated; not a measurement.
{"formula": "C12H10N4O6", "space_group": "C2/c", "property": "effective masses", "method": {"name": "r²SCAN+rVV10 without spin–orbit coupling or phonons, as the bare bands' conductivity masses, averaged over each edge's carriers at 300 K", "program": "The DFT code and BoltzTraP2 26.3.1"}, "notes": ["A carrier's mass is the harmonic mean over directions.", "The distance to the next band is the least at one k-point, among the states within 0.1 eV of the edge.", "A density-of-states mass gives the effective density of states at 300 K, and can lie under the conductivity mass where a band isn't parabolic.", "Coordinates of k are in the reciprocal axes of the conventional cell."], "caution": "The crystal's structure or ground state is in some doubt; see the notes after the results.", "values": {"electron_mass_mₑ": 6.2, "electron_masses_by_direction_mₑ": {"at 13° from the normal to the bc plane": 3.4, "along b": 10, "at 13° from c": 11}, "electron_density_of_states_mass_mₑ": 5.8, "effective_density_of_conduction_states_at_300_K_per_cm3": 3.5e+20, "conduction_bottom_at": "zone-boundary point k = (1, 0, 0)", "distance_to_the_next_conduction_band_eV": 0.0, "hole_mass_mₑ": 18, "hole_masses_by_direction_mₑ": {"at 9° from [101]": 9.2, "at 4° from [10−1]": 32, "along b": 46}, "hole_density_of_states_mass_mₑ": 14, "effective_density_of_valence_states_at_300_K_per_cm3": 1.3e+21, "valence_top_at": "near k = (1, 0.24, 0)", "distance_to_the_next_valence_band_eV": 0.0}, "structure": {"cell": {"a": 12.196, "b": 7.128, "c": 15.109, "beta": 109.29}, "sites": [["C", "8f", 0.0543, 0.0323, 0.2895], ["C", "8f", 0.1368, 0.4709, 0.468], ["C", "8f", 0.1516, 0.0364, 0.9508], ["C", "8f", 0.1605, 0.099, 0.2868], ["C", "8f", 0.2389, 0.4015, 0.6374], ["C", "8f", 0.2436, 0.4702, 0.5523], ["H", "8f", 0.0849, 0.3468, 0.4683], ["H", "8f", 0.0826, 0.4076, 0.9697], ["H", "8f", 0.1379, 0.0887, 0.0135], ["H", "8f", 0.1597, 0.3439, 0.6437], ["H", "8f", 0.1566, 0.4764, 0.4029], ["O", "8f", 0.0407, 0.1057, 0.6181], ["O", "8f", 0.087, 0.2851, 0.1556], ["O", "8f", 0.2431, 0.3404, 0.8171], ["N", "8f", 0.0533, 0.0391, 0.8738], ["N", "8f", 0.1677, 0.186, 0.2013]], "relaxed_in": "r²SCAN+rVV10", "starting_structure": "a measured one from the Crystallography Open Database"}, "ground_state": {"method": "r²SCAN+rVV10", "program": "dft", "energy_above_hull_meV_per_atom": 538, "magnetic_order": "none"}, "notes_on_the_results": {"notes": ["The valence band comes within 0.02 eV of its top at the zone-boundary point k = (1, 0, 0) too.", "The remaining notes are on the crystal's structure and ground state.", "In our tests on crystals of molecules, so narrow a gap in r²SCAN+rVV10 was typically 25 to 40% narrower than HSE06's, which may itself be too narrow."], "on_the_method": {"known_error": "We have no test on crystals of molecules or on bands as narrow as its electrons' and holes', whose masses depend strongly on the functional, and whose real carriers often hop as small polarons."}}, "run_times": {"this_property": ["r²SCAN+rVV10 single point with band energies, 6 runs (64 atoms, 15 k-points): from 6 s (bands at 1 k-point) to 58 s (bands at 320 k-points) on 16 vCPUs, summing to 3.4 min.", "BoltzTraP2, band interpolation and Boltzmann transport (64 atoms, 8 bands, 243 irreducible k-points): 3 s on 4 vCPUs (Intel Xeon).", "Together these used 54 vCPU-minutes."]}}